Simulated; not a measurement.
{"formula": "HfTaNb2", "space_group": "P4/mmm", "property": "orbital make-up of the electronic states", "method": {"name": "r²SCAN, with Löwdin's projections of the states", "program": "our DFT code", "known_error": "In our tests on 61 crystals, our DFT code and VASP agreed within 0.05 eV on a centre and 1 point on a share nine times in ten, but another choice of orbitals often changes a share by 10 to 60% of itself, and typically moves a centre by 0.1 eV, or by 0.3 for an early metal's d and 0.7 for a metal's p."}, "notes": ["Our DFT code projects the states on free atoms' orbitals, made orthogonal by Löwdin's method, and our own script averages over energy, so counts and shares are approximate.", "A shell's centre is the mean energy of the middle 80% of its filled states, over all its element's atoms, and its marks are the means around their 10% and 90% points. Its count includes its share of the bonds, so a formally empty shell has one too.", "Energies are from the Fermi level, and states are counted down to −17 eV. A shell may have gaps between its marks, so its centre is a mean and needn't be a level. Weight in a distant band can pull a mark far out, and the centre too.", "Densities of states are of both spins, and are converged to about 5%, except beside narrow peaks and in dips. Those at the Fermi level are averaged over about 0.1 eV, so beside a steep edge they take in its tail.", "The rest of the states lies in shells that aren't named, such as most elements' outer s, or in no orbital, as between the atoms. Most metals' empty p shells aren't projected on, so their neighbours' counts and shares take in part of that weight.", "These states are calculated without spin–orbit coupling, which would split Hf 5d and Ta 5d."], "values": {"filled_shells": {"Hf 5d": {"electrons_per_atom": 2.9, "centre_eV": -1.49, "lower_mark_eV": -3.3, "upper_mark_eV": -0.2}, "Ta 5d": {"electrons_per_atom": 4.0, "centre_eV": -1.73, "lower_mark_eV": -3.4, "upper_mark_eV": -0.4}, "Nb 4d": {"electrons_per_atom": 4.3, "centre_eV": -1.64, "lower_mark_eV": -3.4, "upper_mark_eV": -0.3}}, "states_at_the_fermi_level_per_eV_per_atom": 1.48, "mean_states_per_eV_per_atom_in_ranges_from_the_fermi_level": {"−1.5 to 0 eV": 1.48, "−0.3 to 0 eV": 1.55, "0 to 0.3 eV": 1.38, "0 to 1.5 eV": 0.78}, "shares_at_the_fermi_level_percent": {"Nb 4d": 47, "Hf 5d": 22, "Ta 5d": 16, "the rest": 15}, "states_at_the_fermi_level_per_eV_per_atom_of_its_element": {"Hf 5d": 1.3, "Ta 5d": 0.95, "Nb 4d": 1.39}}, "structure": {"cell": {"a": 3.335, "c": 6.854}, "sites": [["Hf", "1a", 0, 0, 0], ["Ta", "1b", 0, 0, 0.5], ["Nb", "2h", 0.5, 0.5, 0.271]], "relaxed_in": "r²SCAN", "starting_structure": "a calculated one from the Alexandria database"}, "ground_state": {"method": "r²SCAN", "program": "our DFT code", "energy_above_hull_meV_per_atom": 68, "magnetic_order": "none"}, "notes_on_the_results": {"notes": ["Within 1.5 eV of the Fermi level the density of states, per eV and atom and averaged over about 0.1 eV, is highest (1.67) at −1.35 eV. It stays above half of that from −1.73 to +0.62 eV, which reaches beyond those 1.5 eV. Within 1.5 eV of the Fermi level it is lowest (0.35) at +1.40 eV."]}, "run_times": {"this_property": ["Our DFT code, r²SCAN single point with density of states (4 atoms, 605 k-points, 4,000-point k-mesh for the density of states): 27 s on 4 vCPUs (AMD EPYC)."]}}